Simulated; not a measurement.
{"formula": "Ca3HfZr2N6", "space_group": "C2/m", "property": "Seebeck coefficient against doping and temperature", "of": {"carriers": "electrons"}, "method": {"name": "Boltzmann equation at a constant relaxation time, on r²SCAN's bands with spin–orbit coupling", "program": "The DFT code and BoltzTraP2 26.3.1", "known_error": "In our tests on 18 doped crystals with gaps under 1 eV in r²SCAN, it missed 76 measured coefficients by 24 μV/K in the median, and nine in ten by under 100."}, "notes": ["BoltzTraP2 interpolated the bands from 389 k-points that symmetry leaves distinct, and misses further points near the edges by about 2 meV.", "Each mass is that of one parabolic band with as many electrons and the same conductivity or Seebeck coefficient. Those are of the electrons alone, and count the undoped crystal's own among them.", "The values without an axis are for grains of all orientations side by side. In so low a symmetry the axes are the conductivity's principal ones, which are found anew at each doping and temperature.", "While one sign of carrier conducts, the coefficient depends on how the relaxation time changes with energy, and not on its length. The second set of values has scattering in proportion to the density of states, which in doped crystals missed measurements by more, nearly always falling short, and sometimes had the wrong sign.", "The highest power factor is sought among the dopings of 10¹⁷ to 10²¹ per cm³ that give the coefficient the carriers' own sign, and leave the Fermi level within 0.5 eV of the gap.", "Doping only moves the Fermi level in the static crystal's bands, which is crude at 10²¹ per cm³. Phonon drag and polarons are left out, and whether the crystal can be so doped or so heated isn't calculated."], "caution": "Some of these results are doubtful; see the notes after them.", "structure": {"cell": {"a": 14.691, "b": 3.3, "c": 6.767, "beta": 105.31}, "sites": [["Ca", "2a", 0, 0, 0], ["Ca", "4i", 0.3335, 0, 0.6664], ["Hf", "2c", 0, 0, 0.5], ["Zr", "4i", 0.3337, 0, 0.1672], ["N", "4i", 0.1578, 0, 0.6016], ["N", "4i", 0.1744, 0, 0.0638], ["N", "4i", 0.4927, 0, 0.2718]], "relaxed_in": "r²SCAN", "starting_structure": "a calculated one from the Alexandria database"}, "values": {"net_doping_per_cm3": [1e+18, 1e+19, 1e+20, 1e+21], "seebeck_coefficient_microvolt_per_K": {"300 K": [-472, -277, -109, -28], "600 K": [-563, -366, -180, -55], "900 K": [-475, -418, -229, -78]}, "seebeck_coefficient_with_scattering_by_density_of_states_microvolt_per_K": {"300 K": [-419, -228, -74, -14], "600 K": [-511, -315, -135, -28], "900 K": [-437, -365, -179, -43]}, "seebeck_coefficient_by_axis_microvolt_per_K": {"best conducting": {"300 K": [-471, -276, -108, -29], "600 K": [-562, -366, -180, -53], "900 K": [-454, -417, -229, -82]}, "second": {"300 K": [-472, -277, -108, -28], "600 K": [-563, -366, -181, -56], "900 K": [-455, -418, -229, -76]}, "third": {"300 K": [-472, -278, -109, -28], "600 K": [-564, -367, -181, -55], "900 K": [-519, -420, -230, -78]}}, "conductivity_over_relaxation_time_1e18_per_ohm_m_s": {"300 K": [0.09, 0.89, 8.6, 72], "600 K": [0.085, 0.85, 8.3, 71], "900 K": [0.11, 0.81, 7.9, 69]}, "conductivity_over_relaxation_time_by_axis_1e18_per_ohm_m_s": {"best conducting": {"300 K": [0.092, 0.91, 8.7, 74], "600 K": [0.086, 0.86, 8.4, 72], "900 K": [0.12, 0.82, 8.0, 70]}, "second": {"300 K": [0.09, 0.9, 8.7, 71], "600 K": [0.086, 0.85, 8.3, 70], "900 K": [0.11, 0.82, 8.0, 69]}, "third": {"300 K": [0.087, 0.87, 8.4, 70], "600 K": [0.083, 0.83, 8.1, 69], "900 K": [0.11, 0.79, 7.8, 68]}}, "undoped_seebeck_coefficient_microvolt_per_K": {"600 K": -268, "900 K": -219}, "undoped_seebeck_coefficient_with_scattering_by_density_of_states_microvolt_per_K": {"600 K": -209, "900 K": -221}, "undoped_seebeck_coefficient_by_axis_microvolt_per_K": {"best conducting": {"600 K": -193, "900 K": -168}, "second": {"600 K": -191, "900 K": -168}, "third": {"600 K": -468, "900 K": -346}}, "undoped_conductivity_over_relaxation_time_1e18_per_ohm_m_s": {"600 K": 0.0026, "900 K": 0.068}, "undoped_conductivity_over_relaxation_time_by_axis_1e18_per_ohm_m_s": {"best conducting": {"600 K": 0.0028, "900 K": 0.073}, "second": {"600 K": 0.0028, "900 K": 0.073}, "third": {"600 K": 0.0021, "900 K": 0.058}}, "undoped_carriers_of_each_sign_per_cm3": {"600 K": 2e+16, "900 K": 5.6e+17}, "fermi_level_above_the_conduction_band_bottom_eV": {"300 K": [-0.08, -0.01, 0.08, 0.38], "600 K": [-0.21, -0.09, 0.06, 0.37], "900 K": [-0.35, -0.18, 0.02, 0.36]}, "conductivity_mass_in_electron_masses": {"300 K": [0.31, 0.32, 0.33, 0.39], "600 K": [0.33, 0.33, 0.34, 0.4], "900 K": [0.35, 0.35, 0.36, 0.41]}, "seebeck_mass_in_electron_masses": {"300 K": [0.84, 0.85, 0.86, 0.94], "600 K": [0.86, 0.86, 0.87, 0.92], "900 K": [0.88, 0.88, 0.88, 0.91]}, "highest_power_factor_over_relaxation_time_1e10_W_per_m_K2_s": {"300 K": 10, "600 K": 28, "900 K": 51}, "doping_at_that_power_factor_per_cm3": {"300 K": 7e+19, "600 K": 2e+20, "900 K": 4e+20}, "seebeck_coefficient_at_that_power_factor_microvolt_per_K": {"300 K": -132, "600 K": -135, "900 K": -137}, "gap_of_these_bands_eV": 0.81}, "ground_state": {"method": "r²SCAN", "program": "dft", "energy_above_hull_meV_per_atom": 1, "magnetic_order": "none"}, "notes_on_the_results": {"notes": ["The undoped crystal's own electrons and holes change the coefficient by 10 μV/K or more up to 10¹⁸ per cm³ at 900 K, and the second set's often at heavier doping and lower temperature too. Those values hang on the gap, and on giving electrons and holes the same relaxation time. r²SCAN usually makes a gap too narrow. HSE06 gives these bands a gap of 1.38 eV.", "The bands have a gap of 0.81 eV, against a gap of 0.83 eV without spin–orbit coupling.", "Within 0.3 eV of their bottom, the conduction bands have minima at the zone-boundary point k = (1, 0, 0) (one valley) and at the zone-boundary point k = (0.5, 0.5, 0) (2 valleys). Here k is in the reciprocal axes of the conventional cell. Valleys with a barrier of under 15 meV between them count as one.", "The undoped values hang on the gap, and the coefficient above all on the assumption that electrons and holes have the same relaxation time. At 600 K they hold only for a perfect crystal, since a real one's defects can outnumber so few carriers. At 300 K the gap is too wide for the sums to give them.", "The remaining notes are on the crystal's structure and ground state.", "At its size, the gap in r²SCAN is typically 20 to 40% too narrow, by our tests, and can be under half the real one."]}, "run_times": {"this_property": ["r²SCAN+SOC single point with band energies, 3 runs (12 atoms, 135 k-points): from 25 s (bands at 85 k-points) to 52 s (bands at 166 k-points) on 16 vCPUs, summing to 1.9 min.", "BoltzTraP2, band interpolation and Boltzmann transport (12 atoms, 9 bands, 389 irreducible k-points): 9 s on 4 vCPUs (Intel Xeon).", "BoltzTraP2, band interpolation and search for valleys (12 atoms, 9 bands, 389 irreducible k-points): 6 s on 4 vCPUs (Intel Xeon).", "Together these used 31 vCPU-minutes."]}}